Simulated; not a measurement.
{"material": "amorphous SiO₂/largely crystalline HfO₂ with an oxide layer of Po, at 3.6×10¹⁴ cations/cm²", "family": "thinner and thicker dipole layers between amorphous silica and largely crystalline hafnia", "design": {"dopant": "Po", "codopant": null, "share": 50, "cations": 4}, "added_cations_1e14_per_cm2": {"Po": 3.63}, "method": "Learned potentials made this structure. NEP89 quenched the two films, and PET-MAD relaxed them, and then, with every mass set to 25 u, melted the middle of the stack at 5000 K, held it at 3200 K for 4.5 ps, cooled it to 1400 K in 9 ps and then to 100 K, and relaxed it. r²SCAN at 500 eV (PAW, Γ point, dipole correction) then relaxed it for up to 12 steps, towards 0.12 eV/Å. Atoms tagged 0 stayed where the potentials put them, and those tagged 2 moved as one body. The undoped stacks' and crystalline oxides' values were calculated beforehand in the DFT code, with the same PAW files. A threshold shift is the vacuum step of a blank, which is the same stack with a layer of HfO₂, less this stack's. The blank's layer has as many cations as this one. What HSE06 adds to the blank is taken from a blank with eight. No cell was tested for whether bonds still join the silica to the hafnia.", "check_against_measurements": "At this dose the method failed its check. With La, Al and Y, mean shifts from the blank were 0.165 V off, where predicting no shift gives 0.166, though the three came out in the measured order. From the stack with no layer, which wasn't the check's zero, they were 0.05 V off. The measured values were interpolated or scaled from other doses, and the other elements and quantities are unchecked at this one. No measured shift was compared for Po.", "limits": "There is no silicon channel, gate metal or fixed charge, and the layer was put at the interface by hand. The potentials have no explicit long-range electrostatics. PET-MAD's energies favour large dipoles more than r²SCAN's do, so it probably exaggerates differences between layers. The slab's free faces can set its gap. The melt's height is fixed by an assumed volume for each oxide, which the added thickness mostly repeats.", "note": "This is one small glass. Its step scatters from glass to glass by 0.6 to 1.2 V, depending on the layer, so only the mean of many is a prediction. A state's shares are as the DFT code divides it among the atoms, and another division would give other shares.", "zero_of_the_shifts": "The blank only adds HfO₂ to HfO₂, which should shift nothing, yet its vacuum step lies 0.21 ± 0.05 V from that of the stack with no layer, for an unknown cause. So the zero of these shifts is unsure by about that much, and those from the blank were mostly more negative than the measured ones.", "threshold_shift_of_all_cells_V": {"mean": -0.795, "standard_error": 0.072, "cells": 125, "mean_from_the_stack_with_no_layer": -0.567}, "r2SCAN": {"vacuum_step_hafnia_less_silica_eV": -0.274, "slab_gap_eV": 2.662, "highest_filled_state_shares": {"O": 0.95, "Si": 0.0, "Hf": 0.05, "Po": 0.0}, "lowest_empty_state_shares": {"O": 0.47, "Si": 0.03, "Hf": 0.0, "Po": 0.5}, "threshold_shift_V": -2.097, "largest_force_left_eV_per_angstrom": 0.111, "dopants": {"Po": {"effective_coordination_number": 3.36, "oxygen_bond_angstrom": 2.042, "share_of_its_oxygens_on_Si": 0.46, "share_of_its_oxygens_on_Hf": 0.46}}, "Si_O_Si_bridges": 41, "oxygens_on_one_Si": 14, "O_O_bonds": 0}, "structure_from_the_learned_potentials": {"cell_angstrom": [10.5, 10.5, 29.0], "elements": "O O Si O Si Si Si O O O O Si O O O O O O O Si O Si O Si O Si Si O O Si O Si O O O O O Si O O Si O Si Si O O Si O O O O Si Si O O O Si O Si O O O O O O O O Si O Si Si O O O O O Hf O O Hf Hf Hf O O Hf O O O O O Hf O O Hf Hf Hf Hf O O O O O Hf O Hf O O O Hf O O O O O O O Hf Hf Hf Hf Hf O Hf Hf O O O O O O Hf O O Hf O O O Hf O O Hf O O O O O O O O Po Po O O O Po Po", "tags": "101011100100100101101010100100100100001110111010000001001110011101100010112121111111211222211212121111211221211222221111112121111111211112211111111111111111", "positions_angstrom": [[2.104, 1.101, 12.558], [4.858, 1.587, 7.896], [4.814, 6.653, 9.784], [4.294, 5.002, 6.974], [5.036, 0.397, 17.324], [3.092, 2.11, 11.824], [3.378, 5.057, 11.822], [9.667, 4.363, 6.379], [8.791, 8.791, 8.522], [0.759, 10.217, 14.456], [9.619, 6.216, 8.042], [8.195, 3.984, 6.999], [5.595, 7.294, 11.019], [8.882, 0.385, 5.427], [7.023, 5.058, 6.643], [9.943, 2.431, 11.65], [2.601, 3.229, 6.163], [3.749, 9.909, 17.292], [7.68, 3.875, 11.702], [2.325, 1.642, 6.264], [2.476, 6.243, 12.412], [7.65, 1.052, 6.273], [2.094, 8.956, 12.512], [9.894, 7.629, 8.778], [10.048, 7.556, 16.688], [5.708, 5.776, 7.231], [1.197, 8.036, 6.503], [0.146, 7.288, 12.957], [0.794, 8.129, 8.1], [0.125, 5.529, 6.948], [3.49, 1.482, 10.346], [8.999, 10.402, 8.528], [2.305, 1.253, 7.867], [4.447, 2.215, 12.773], [0.942, 1.291, 5.521], [7.701, 0.554, 7.825], [5.988, 5.991, 8.819], [3.509, 1.893, 8.773], [7.278, 9.108, 11.545], [8.136, 6.734, 11.968], [4.768, 3.548, 13.769], [0.524, 9.231, 5.65], [6.801, 7.646, 12.089], [1.226, 10.284, 12.941], [3.51, 3.946, 14.694], [8.339, 3.732, 8.596], [1.782, 7.496, 13.171], [3.242, 3.494, 8.783], [4.696, 9.592, 7.339], [5.389, 7.23, 6.569], [7.774, 2.646, 6.22], [4.857, 0.524, 6.638], [4.173, 8.086, 7.247], [8.935, 3.434, 13.965], [3.883, 7.493, 8.741], [3.593, 0.827, 5.654], [9.171, 3.672, 12.367], [4.762, 4.758, 12.635], [9.738, 6.598, 11.78], [1.544, 5.079, 7.608], [6.196, 0.616, 5.74], [7.471, 7.333, 16.778], [7.477, 2.541, 16.911], [10.113, 7.271, 10.35], [0.556, 6.672, 5.882], [9.13, 0.555, 9.965], [3.835, 5.516, 10.341], [10.387, 0.167, 6.007], [2.803, 8.039, 6.386], [2.924, 4.26, 7.378], [9.365, 0.918, 11.503], [10.269, 0.291, 7.618], [4.988, 2.942, 20.098], [8.458, 0.866, 20.611], [6.07, 4.519, 21.749], [2.335, 6.252, 17.107], [1.795, 6.266, 22.726], [5.018, 6.301, 20.147], [0.474, 5.211, 15.107], [1.591, 6.504, 19.032], [5.901, 6.914, 18.029], [10.078, 9.697, 16.006], [10.172, 5.922, 18.88], [8.575, 8.024, 20.731], [9.48, 1.017, 22.504], [6.164, 3.335, 14.506], [6.27, 10.234, 16.512], [6.068, 1.019, 21.756], [8.266, 2.767, 22.85], [3.125, 8.017, 22.687], [6.958, 6.272, 21.131], [1.785, 3.1, 17.021], [7.535, 6.104, 19.124], [1.796, 9.763, 22.729], [4.077, 8.048, 20.893], [6.959, 2.768, 21.131], [1.596, 2.638, 18.905], [8.264, 6.261, 22.846], [2.473, 4.55, 19.232], [5.652, 0.913, 18.756], [2.959, 1.13, 19.062], [0.535, 8.268, 19.255], [9.482, 4.518, 22.491], [7.487, 2.858, 19.184], [5.729, 2.966, 17.967], [3.121, 1.015, 22.677], [0.044, 2.759, 21.787], [3.176, 7.955, 18.837], [6.959, 9.769, 21.134], [8.487, 4.507, 20.796], [2.557, 6.391, 20.882], [8.264, 9.763, 22.857], [0.043, 6.265, 21.79], [0.042, 9.763, 21.799], [6.068, 8.019, 21.758], [0.756, 4.512, 23.564], [3.896, 4.567, 20.774], [4.087, 1.056, 20.782], [6.624, 8.713, 15.274], [8.791, 4.51, 18.663], [2.118, 4.623, 15.916], [8.725, 4.849, 16.728], [9.481, 8.017, 22.499], [8.921, 7.849, 18.648], [3.123, 4.519, 22.676], [8.551, 9.024, 14.932], [4.693, 1.88, 16.684], [2.529, 9.719, 20.84], [5.433, 4.917, 17.785], [6.074, 10.376, 13.993], [3.015, 8.096, 16.47], [4.947, 9.773, 20.528], [0.755, 1.017, 23.573], [9.001, 1.233, 18.405], [6.476, 1.653, 10.21], [9.444, 1.115, 16.334], [10.085, 3.001, 18.783], [1.794, 2.764, 22.724], [0.754, 8.012, 23.571], [9.008, 9.731, 17.973], [1.918, 9.828, 18.799], [4.975, 7.672, 16.323], [1.403, 9.288, 16.909], [2.568, 2.759, 20.905], [6.262, 7.615, 13.585], [10.405, 10.321, 12.004], [6.756, 8.479, 19.106], [10.013, 5.003, 11.963], [2.562, 3.643, 11.697], [6.733, 3.558, 9.96], [6.131, 0.232, 12.027], [0.466, 0.764, 18.845], [2.338, 7.538, 14.678], [7.999, 1.007, 12.409], [7.732, 1.945, 14.992], [9.191, 6.243, 15.409]]}, "structure_after_r2SCAN": {"cell_angstrom": [10.5, 10.5, 29.0], "elements": "O O Si O Si Si Si O O O O Si O O O O O O O Si O Si O Si O Si Si O O Si O Si O O O O O Si O O Si O Si Si O O Si O O O O Si Si O O O Si O Si O O O O O O O O Si O Si Si O O O O O Hf O O Hf Hf Hf O O Hf O O O O O Hf O O Hf Hf Hf Hf O O O O O Hf O Hf O O O Hf O O O O O O O Hf Hf Hf Hf Hf O Hf Hf O O O O O O Hf O O Hf O O O Hf O O Hf O O O O O O O O Po Po O O O Po Po", "tags": "101011100100100101101010100100100100001110111010000001001110011101100010112121111111211222211212121111211221211222221111112121111111211112211111111111111111", "positions_angstrom": [[2.167, 1.1, 12.534], [4.858, 1.587, 7.896], [4.823, 6.659, 9.784], [4.294, 5.002, 6.974], [5.164, 0.514, 17.262], [3.151, 2.117, 11.82], [3.43, 5.051, 11.804], [9.667, 4.363, 6.379], [8.791, 8.791, 8.522], [0.818, 10.208, 14.365], [9.619, 6.216, 8.042], [8.195, 3.984, 6.999], [5.638, 7.261, 11.016], [8.882, 0.385, 5.427], [7.023, 5.058, 6.643], [10.07, 2.43, 11.624], [2.601, 3.229, 6.163], [3.881, 10.027, 17.243], [7.831, 3.866, 11.702], [2.325, 1.642, 6.264], [2.557, 6.238, 12.429], [7.65, 1.052, 6.273], [2.182, 8.945, 12.44], [9.894, 7.629, 8.778], [10.145, 7.669, 16.616], [5.708, 5.776, 7.231], [1.197, 8.036, 6.503], [0.224, 7.319, 12.934], [0.794, 8.129, 8.1], [0.125, 5.529, 6.948], [3.536, 1.48, 10.34], [8.999, 10.402, 8.528], [2.305, 1.253, 7.867], [4.503, 2.219, 12.75], [0.942, 1.291, 5.521], [7.701, 0.554, 7.825], [5.988, 5.991, 8.819], [3.509, 1.893, 8.773], [7.313, 9.097, 11.453], [8.203, 6.732, 11.97], [4.865, 3.568, 13.716], [0.524, 9.231, 5.65], [6.864, 7.652, 12.061], [1.303, 10.266, 12.862], [3.617, 4.034, 14.62], [8.339, 3.732, 8.596], [1.862, 7.509, 13.159], [3.242, 3.494, 8.783], [4.696, 9.592, 7.339], [5.389, 7.23, 6.569], [7.774, 2.646, 6.22], [4.857, 0.524, 6.638], [4.173, 8.086, 7.247], [9.098, 3.403, 13.954], [3.883, 7.493, 8.741], [3.593, 0.827, 5.654], [9.319, 3.671, 12.373], [4.862, 4.733, 12.523], [9.809, 6.608, 11.777], [1.544, 5.079, 7.608], [6.196, 0.616, 5.74], [7.556, 7.46, 16.71], [7.566, 2.623, 16.869], [10.148, 7.279, 10.338], [0.556, 6.672, 5.882], [9.126, 0.588, 9.944], [3.836, 5.521, 10.31], [10.387, 0.167, 6.007], [2.803, 8.039, 6.386], [2.924, 4.26, 7.378], [9.456, 0.934, 11.468], [10.269, 0.291, 7.618], [5.042, 3.082, 20.021], [8.508, 1.016, 20.529], [6.112, 4.68, 21.686], [2.41, 6.368, 17.061], [1.838, 6.426, 22.662], [5.073, 6.457, 20.068], [0.55, 5.318, 15.053], [1.657, 6.633, 18.98], [5.989, 7.042, 17.97], [10.153, 9.791, 15.959], [10.239, 6.06, 18.801], [8.623, 8.183, 20.667], [9.523, 1.177, 22.44], [6.283, 3.345, 14.385], [6.394, 10.376, 16.409], [6.111, 1.179, 21.693], [8.309, 2.927, 22.787], [3.167, 8.178, 22.624], [7.0, 6.432, 21.067], [1.875, 3.282, 16.97], [7.613, 6.257, 19.067], [1.838, 9.923, 22.666], [4.127, 8.21, 20.838], [7.001, 2.928, 21.068], [1.663, 2.788, 18.849], [8.307, 6.422, 22.783], [2.528, 4.698, 19.186], [5.821, 1.027, 18.675], [3.033, 1.284, 18.99], [0.591, 8.413, 19.196], [9.524, 4.678, 22.427], [7.546, 3.033, 19.134], [5.805, 3.091, 17.918], [3.163, 1.175, 22.613], [0.086, 2.92, 21.724], [3.213, 8.099, 18.756], [7.001, 9.929, 21.071], [8.53, 4.664, 20.734], [2.624, 6.544, 20.825], [8.306, 9.923, 22.793], [0.085, 6.425, 21.727], [0.085, 9.923, 21.735], [6.11, 8.179, 21.694], [0.798, 4.673, 23.5], [3.953, 4.72, 20.726], [4.126, 1.207, 20.744], [6.705, 8.802, 15.233], [8.855, 4.654, 18.61], [2.223, 4.769, 15.836], [8.76, 4.95, 16.655], [9.523, 8.178, 22.436], [9.005, 7.998, 18.614], [3.165, 4.679, 22.612], [8.626, 9.144, 14.866], [4.791, 1.994, 16.628], [2.578, 9.875, 20.777], [5.545, 5.043, 17.715], [6.127, 10.426, 13.913], [3.104, 8.23, 16.456], [4.991, 9.932, 20.458], [0.797, 1.178, 23.509], [9.051, 1.371, 18.36], [6.519, 1.757, 10.214], [9.536, 1.223, 16.236], [10.145, 3.137, 18.709], [1.837, 2.924, 22.66], [0.796, 8.172, 23.507], [9.079, 9.865, 17.908], [1.969, 9.988, 18.75], [5.055, 7.797, 16.267], [1.498, 9.439, 16.846], [2.626, 2.912, 20.846], [6.337, 7.665, 13.555], [10.505, 10.31, 11.894], [6.805, 8.608, 19.053], [10.126, 5.022, 11.951], [2.607, 3.642, 11.684], [6.809, 3.644, 10.028], [6.24, 0.247, 11.978], [0.524, 0.91, 18.778], [2.416, 7.59, 14.658], [8.098, 1.0, 12.379], [7.843, 1.974, 14.988], [9.287, 6.342, 15.378]]}, "run_times": ["melt and quench of 2 cells with the learned potential PET-MAD, 64 runs (156 atoms): 1,996 to 5,693 s each on 4 vCPUs (AMD EPYC, Intel Xeon).", "r²SCAN relaxation, 128 runs (156 atoms): 351 to 2,498 s each on 16 vCPUs (AMD EPYC, Intel Xeon).", "HSE06 single point, 4 runs (156 atoms): 860 to 1,402 s each on 16 vCPUs (AMD EPYC, Intel Xeon)."]}